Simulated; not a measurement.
{"formula": "LaPtAuIn2", "space_group": "P4/nmm", "property": "orbital make-up of the electronic states", "method": {"name": "r²SCAN, with Löwdin's projections of the states", "program": "our DFT code", "known_error": "In our tests on 61 crystals, our DFT code and VASP agreed within 0.05 eV on a centre and 1 point on a share nine times in ten, but another choice of orbitals often changes a share by 10 to 60% of itself, and typically moves a centre by 0.1 eV, or by 0.3 for an early metal's d and 0.7 for a metal's p."}, "notes": ["Our DFT code projects the states on free atoms' orbitals, made orthogonal by Löwdin's method, and our own script averages over energy, so counts and shares are approximate.", "A shell's centre is the mean energy of the middle 80% of its filled states, over all its element's atoms, and its marks are the means around their 10% and 90% points. Its count includes its share of the bonds, so a formally empty shell has one too.", "Energies are from the Fermi level, and states are counted down to −12 eV, or −17 for La 5d, In 5s and In 5p. A shell may have gaps between its marks, so its centre is a mean and needn't be a level. Weight in a distant band can pull a mark far out, and the centre too.", "Densities of states are of both spins, and are converged to about 5%, except beside narrow peaks and in dips. Those at the Fermi level are averaged over about 0.1 eV, so beside a steep edge they take in its tail.", "The rest of the states lies in shells that aren't named, such as most elements' outer s, or in no orbital, as between the atoms. Most metals' empty p shells aren't projected on, so their neighbours' counts and shares take in part of that weight.", "The d shell of La is wide enough to take in part of the neighbours' states, so its weight in the filled states and at the Fermi level can be too high.", "The f shell of La is empty in the free atom, so its count is mixed in from other states, and its weight in the filled states and at the Fermi level depends much on the projection.", "These states are calculated without spin–orbit coupling, which would split Au 5d, In 5p and Pt 5d."], "structure": {"origin_choice": 2, "cell": {"a": 4.575, "c": 11.217}, "sites": [["La", "2c", 0.25, 0.25, 0.257], ["Pt", "2c", 0.25, 0.25, 0.6325], ["Au", "2a", 0.75, 0.25, 0], ["In", "2b", 0.75, 0.25, 0.5], ["In", "2c", 0.25, 0.25, 0.8651]], "relaxed_in": "r²SCAN", "starting_structure": "a calculated one from the Open Quantum Materials Database"}, "values": {"filled_shells": {"La 5d": {"electrons_per_atom": 2.0, "centre_eV": -2.22, "lower_mark_eV": -6.2, "upper_mark_eV": -0.2}, "La 4f": {"electrons_per_atom": 0.2, "centre_eV": -1.58, "lower_mark_eV": -4.4, "upper_mark_eV": -0.2}, "Pt 5d": {"electrons_per_atom": 9.0, "centre_eV": -3.19, "lower_mark_eV": -4.4, "upper_mark_eV": -2.0}, "Au 5d": {"electrons_per_atom": 9.6, "centre_eV": -4.68, "lower_mark_eV": -5.8, "upper_mark_eV": -3.5}, "In 5s": {"electrons_per_atom": 1.2, "centre_eV": -5.86, "lower_mark_eV": -8.2, "upper_mark_eV": -1.4}, "In 5p": {"electrons_per_atom": 2.2, "centre_eV": -2.86, "lower_mark_eV": -6.3, "upper_mark_eV": -0.3}}, "states_at_the_fermi_level_per_eV_per_atom": 0.55, "mean_states_per_eV_per_atom_in_ranges_from_the_fermi_level": {"−1.5 to 0 eV": 0.52, "−0.3 to 0 eV": 0.63, "0 to 0.3 eV": 0.53, "0 to 1.5 eV": 0.46}, "shares_at_the_fermi_level_percent": {"In 5p": 40, "La 5d": 34, "Pt 5d": 9, "Au 5d": 4, "La 4f": 3, "In 5s": 3, "the rest": 8}, "states_at_the_fermi_level_per_eV_per_atom_of_its_element": {"La 5d": 0.92, "La 4f": 0.092, "Pt 5d": 0.23, "Au 5d": 0.1, "In 5s": 0.04, "In 5p": 0.55}}, "ground_state": {"method": "r²SCAN", "program": "our DFT code", "energy_above_hull_meV_per_atom": 41, "magnetic_order": "none"}, "notes_on_the_results": {"notes": ["Within 1.5 eV of the Fermi level the density of states, per eV and atom and averaged over about 0.1 eV, is highest (0.69) at −0.35 eV. Within 1.5 eV of the Fermi level it is lowest (0.31) at the lower end of that range."]}, "run_times": {"this_property": ["Our DFT code, r²SCAN single point with density of states (10 atoms, 256 k-points, 1,176-point k-mesh for the density of states): 25 s on 16 vCPUs (Intel Xeon)."]}}